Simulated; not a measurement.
{"formula": "KAcCr2O8", "space_group": "P-3m1", "property": "band gap", "method": {"name": "HSE06, without phonons or spin–orbit coupling, but for the values that name the coupling", "program": "dft", "known_error": "We have no test on chromates, and in our tests on 35 oxides of other early transition metals with wide gaps, HSE06 lay 1.0 eV above the measured edge of absorption on average."}, "notes": ["The chromate ion also absorbs light below this gap, by an excitation within the ion, so the gap is no edge of absorption.", "The change that spin–orbit coupling makes to the gap is from HSE06 made self-consistent with it."], "values": {"band_gap_eV": 4.29, "gap_type": "direct", "valence_top_at": "Γ", "conduction_bottom_at": "Γ", "least_direct_gap_eV": 4.29, "band_gap_with_spin_orbit_eV": 4.27, "least_direct_gap_with_spin_orbit_eV": 4.27}, "structure": {"cell": {"a": 5.882, "c": 7.774}, "sites": [["K", "1a", 0, 0, 0], ["Cr", "2d", "1/3", "2/3", 0.2146], ["Ac", "1b", 0, 0, 0.5], ["O", "2d", "1/3", "2/3", 0.0099], ["O", "6i", 0.1801, 0.8199, 0.2863]], "relaxed_in": "r²SCAN", "starting_structure": "a calculated one from the Alexandria database"}, "ground_state": {"method": "r²SCAN", "program": "dft", "energy_above_hull_meV_per_atom": 30, "band_gap_eV": 3.18, "band_gap_with_spin_orbit_eV": 3.13, "magnetic_order": "none"}, "run_times": {"this_property": ["HSE06 single point with band energies (12 atoms, 36 k-points, bands at 4 k-points): 16 s on 16 vCPUs (AMD EPYC).", "HSE06 single point (12 atoms, 18 k-points): 9 s on 16 vCPUs (AMD EPYC).", "HSE06+SOC single point (12 atoms, 18 k-points): 2.2 min on 32 vCPUs (Intel Xeon).", "Together these used 77 vCPU-minutes."]}}